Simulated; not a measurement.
{"formula": "Ca5LaTe6", "space_group": "C2/m", "property": "electric field gradients and quadrupole couplings", "method": {"name": "r²SCAN+rVV10", "program": "dft", "known_error": "In our tests on 74 crystals, 83 quadrupole couplings of various elements lay typically 10% from the measured ones, and within 25% four times in five, though small ones can be far off."}, "notes": ["Spin–orbit coupling is left out, which can move the gradients at and beside Te. In our tests it moved some heavy elements' by next to nothing, and Bi's in Bi₂Se₃ by over half."], "caution": "Some of these results are doubtful; see the notes after them.", "structure": {"cell": {"a": 7.792, "b": 13.479, "c": 7.789, "beta": 109.45}, "sites": [["Ca", "2a", 0, 0, 0], ["Ca", "4g", 0, 0.3346, 0], ["Ca", "4h", 0, 0.167, 0.5], ["La", "2d", 0, 0.5, 0.5], ["Te", "4i", 0.2464, 0, 0.7523], ["Te", "8j", 0.2468, 0.1687, 0.2471]], "relaxed_in": "r²SCAN+rVV10", "starting_structure": "a calculated one from the Alexandria database"}, "values": {"sites": null}, "ground_state": {"method": "r²SCAN+rVV10", "program": "dft", "energy_above_hull_meV_per_atom": 29, "magnetic_order": "none"}, "notes_on_the_results": {"notes": ["The gradients are for atoms at rest. Vzz is the tensor's principal value of largest size, in 10²¹ V/m², and η its asymmetry. C_Q is the size of eQVzz/h, for ¹³⁹La, which has spin 7/2 and Q = +206 mb (Stone, IAEA, INDC(NDS)-0833, 2021). A site's number counts its element's sites in the structure's order. None is given as a value, since a gradient at La didn't settle.", "The gradient at La didn't settle, since its Vzz of about +0.22 changes by 0.10 on a coarser mesh of k-points.", "Vzz at other sites: Ca1 −0.20, Ca2 +0.13, Ca3 −0.05, Te1 −1.54, Te2 −1.57.", "At another element's site that isn't called unsure, a coarser mesh of k-points may change the gradient by up to a quarter, or by 0.04 × 10²¹ V/m² where it is small.", "The remaining notes are on the crystal's structure and ground state.", "The ground state's Fermi level lies about 0.6 eV above a gap of about 1.6 eV, with 1 electron between them for every 12 atoms."]}, "run_times": {"this_property": ["r²SCAN+rVV10 single point with electric field gradients, 2 runs (12 atoms): 18 s (252 k-points) and 29 s (8×8×8 k-mesh) on 16 vCPUs (AMD EPYC)."]}}